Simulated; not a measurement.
{"formula": "NaLi2CeCl6", "space_group": "R3", "property": "magnetic ordering temperature, exchange couplings and magnons", "method": {"name": "r²SCAN+U (U = 1 eV on Ce) fit to collinear orders' energies, with a classical Monte Carlo", "program": "The DFT code and UppASD 6.0.2", "known_error": "Our tests had too few crystals with such spins to give its error."}, "notes": ["These values belong to the calculated collinear order, which may well not be the real one, and another order would have others.", "The couplings are from the energies of collinear orders, with the relaxed crystal held. 10 runs were made, in cells of up to 40 atoms. The k-meshes have 12 to 25 points.", "The remaining notes are on the crystal's structure and ground state.", "In our tests on UO₂, CeO₂ and CeF₃, the gap in r²SCAN+U was about 1 to 3 eV too narrow (against the measured gaps in Chen and Kaltsoyannis, J. Phys. Chem. C 126, 11426, 2022; Lukens et al., Chemical Science, 2023; and Itoh et al., Journal of Luminescence, 2009).", "r²SCAN+U can choose the wrong magnetic order, or give one to a crystal that really has none."], "caution": "Some of these results are doubtful; see the notes after them.", "structure": {"cell": {"a": 6.748, "c": 18.172}, "sites": [["Na", "3a", 0, 0, 0], ["Li", "3a", 0, 0, 0.2052], ["Li", "3a", 0, 0, 0.7055], ["Ce", "3a", 0, 0, 0.5039], ["Cl", "9b", 0.0427, 0.342, 0.7736], ["Cl", "9b", 0.0478, 0.7053, 0.2732]], "relaxed_in": "r²SCAN+U (U = 1 eV on Ce)", "starting_structure": "a calculated one from the Alexandria database"}, "values": {"curie_temperature_K": null}, "ground_state": {"method": "r²SCAN+U", "program": "dft", "energy_above_hull_meV_per_atom": 40, "magnetic_order": "ferromagnetic", "kind_of_order_is_decided_in_this_method": false}, "notes_on_the_results": {"notes": ["Because of the f moments of Ce, none of the figures below is given as a value.", "They are fitted to E = −Σ J e·e over pairs of unit vectors, so a positive J favours parallel spins. There are 2 couplings, out to 7.2 Å, which take in those of longer bonds. The fit misses the energies by 0.00 meV per spin, where those energies span 0.03 meV per spin. The spins are Ce 1.0 μB, by the orders' net moments. Spin–orbit coupling is left out, and the functional describes the f moments of Ce badly, so what follows may be far from the truth.", "No coupling reaches 0.01 meV, so its spins are as good as free, and there are no values.", "The remaining notes are on the crystal's structure and ground state.", "The magnetic order is undecided, since the lowest states are too close to rank with confidence."]}, "run_times": {"this_property": ["r²SCAN+U single point, 8 runs (spin-polarised): from 19 s (20 atoms, 24 k-points) to 2.7 min (40 atoms, 12 k-points) on 16 vCPUs, summing to 7.8 min.", "r²SCAN+U single point, 2 runs (20 atoms, 25 k-points, spin-polarised): 57 to 77 s each on 4 vCPUs (Intel Xeon).", "Together these used 2.2 vCPU-hours."]}}